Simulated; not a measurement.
{"material": "amorphous Al₃₁Ti₂₄B₂₃Si₂₂ oxide", "family": "silicate glasses and oxynitrides", "design": {"base": "Si", "second": "Al", "second_percent": 31, "third": "B", "third_percent": 23, "fourth": "Ti", "fourth_percent": 24, "nitrogen": 0}, "nominal_atomic_percent": {"Al": 11.36, "B": 8.42, "O": 63.37, "Si": 8.06, "Ti": 8.79}, "method": "One cell of this glass, which learned potentials quenched from the melt and DFT then relaxed. One cell's values scatter about the glass's. Springs kept the hot anions from pairing. So fast a quench leaves more disorder than a real glass has, and the composition may really crystallise or unmix. VASP then calculated the cells in r²SCAN+rVV10 at one k-point, without spin. A cell counts as relaxed if no force is over 0.15 eV/Å. A learned potential proposes how the ions follow a strain or a field, and directions in which it slides are pinned. That can leave one cell's modulus a fifth too high. The moduli are Voigt's averages, an upper bound. Neighbours are counted within 1.32 times the cation's usual distance to its three nearest anions, and their means are over the cations. The mean bond length averages each kind of bond's median. The formation energy is from the elements' crystals and molecules, whose runs had their own cutoff and k-meshes, with no correction. The electrons' responses are plain r²SCAN's. The spectrum is of independent electrons on a finer mesh, with the empty bands raised by HSE06's shift. Tauc's line is fitted where α is 30,000 to 200,000 per cm, and no gap is given where it ends well below the cells' lowest transitions. The index is at 633 nm, from ε∞ in a finite field, with that spectrum's dispersion.", "check_against_measurements": {"summary": "Against measurements on dense films and bulk glasses of oxides and oxynitrides, this method's mean error, and its root-mean-square error in a change, were: density 1% low and 5% (45 cases); Young's modulus 18% low and 21% (29 cases); index 1% high and 3% (34 cases); dielectric constant κ 3% low and 37% (76 cases); Tauc gap 13% low and 23% (31 cases, and 1 with no value). Over amorphous materials of all sorts, they were 1% high and 2% for 50 bond lengths, and 1% high and 13% for 53 coordination numbers. No formation energy or thermal conductivity was compared.", "properties": {"density": {"bar": "met", "least_change_taken_as_resolved": "12%"}, "Young's modulus": {"bar": "missed, with an error in a change of 21% (23% among films), against a bar of 11% and 64% for predicting no change", "least_change_taken_as_resolved": "26%"}, "refractive index": {"bar": "missed, with an error in a change of 4.1% among films, against a bar of 3.5% and 19% for predicting no change", "least_change_taken_as_resolved": "7%"}, "dielectric constant κ": {"bar": "missed, with an error in a change of 37% (45% among films), against a bar of 15% and 90% for predicting no change", "least_change_taken_as_resolved": "45%"}, "Tauc gap": {"bar": "missed, with an error in a change of 23%, against a bar of 9% and 39% for predicting no change", "least_change_taken_as_resolved": "26%"}, "mean bond length": {"bar": "missed, with an error in a change of 2.7% among films, against a bar of 2% and 22% for predicting no change", "least_change_taken_as_resolved": "4%"}, "mean coordination number": {"bar": "missed, with an error in a change of 13% (15% among films), against a bar of 10% and 69% for predicting no change", "least_change_taken_as_resolved": "17%"}}}, "atoms_in_the_cell": {"Al": 11, "B": 9, "O": 62, "Si": 8, "Ti": 8}, "density_g_per_cm3": 2.888, "youngs_modulus_gpa": 101.664, "mean_coordination": 4.278, "mean_bond_length_angstrom": 1.724, "formation_energy_ev_per_atom": -2.987, "bulk_modulus_gpa": 69.69, "shear_modulus_gpa": 40.443, "failures": [], "structure_from_the_learned_potential": {"cubic_cell_side_angstrom": 10.481, "positions_angstrom": {"Al": [[1.499, 1.307, 6.269], [10.306, 9.984, 10.409], [3.481, 10.074, 7.202], [10.176, 1.194, 8.282], [4.373, 6.091, 9.395], [9.153, 2.255, 5.227], [8.502, 3.486, 8.036], [7.793, 0.827, 9.71], [8.342, 9.447, 1.654], [0.334, 6.227, 2.907], [2.604, 1.033, 9.727]], "B": [[4.586, 9.221, 2.532], [4.667, 7.07, 3.776], [5.734, 3.891, 7.312], [6.232, 10.478, 8.056], [3.335, 7.114, 6.973], [0.513, 8.017, 1.261], [8.078, 9.736, 4.569], [0.718, 9.068, 3.657], [6.594, 0.973, 4.672]], "O": [[4.186, 6.337, 7.673], [5.412, 1.567, 4.791], [5.386, 6.592, 4.867], [6.903, 8.028, 6.663], [2.824, 4.453, 1.487], [8.45, 3.591, 1.872], [9.368, 5.074, 7.676], [0.962, 2.302, 7.669], [6.678, 10.027, 4.808], [8.829, 9.775, 5.7], [6.495, 1.009, 0.407], [0.278, 2.178, 2.21], [0.809, 10.252, 3.029], [0.666, 8.785, 4.976], [3.883, 6.349, 2.995], [5.142, 10.461, 2.432], [0.719, 7.994, 2.811], [3.892, 3.896, 3.872], [0.648, 6.56, 1.177], [2.021, 6.816, 6.739], [8.47, 9.336, 3.372], [1.565, 5.287, 3.631], [4.87, 8.449, 3.713], [3.184, 1.182, 8.076], [7.804, 1.485, 4.433], [0.393, 6.658, 9.208], [7.068, 8.585, 0.866], [3.801, 8.306, 6.368], [5.121, 7.602, 9.913], [9.711, 8.562, 0.942], [4.794, 4.665, 10.275], [6.847, 4.763, 3.611], [5.297, 10.119, 7.08], [1.368, 8.842, 0.448], [2.881, 2.809, 9.976], [9.055, 2.188, 6.966], [6.814, 1.171, 8.183], [0.47, 10.367, 7.045], [0.866, 0.827, 9.859], [5.674, 4.12, 5.944], [9.176, 3.791, 4.484], [1.778, 4.734, 8.448], [2.975, 9.229, 8.729], [6.607, 9.55, 9.016], [7.56, 7.081, 9.044], [6.869, 4.07, 8.013], [9.199, 10.313, 8.989], [9.161, 5.907, 3.034], [3.839, 0.252, 0.204], [8.979, 0.5, 0.881], [7.635, 5.831, 5.889], [0.193, 4.053, 0.238], [4.531, 3.556, 7.858], [4.63, 2.464, 1.422], [9.81, 7.699, 6.973], [2.857, 6.644, 10.16], [2.655, 2.86, 6.015], [2.87, 0.35, 5.688], [8.899, 2.41, 9.487], [0.344, 1.592, 4.847], [3.813, 8.617, 1.648], [2.578, 1.655, 3.349]], "Si": [[3.885, 3.59, 0.539], [3.016, 4.947, 3.05], [6.384, 5.256, 5.066], [5.067, 0.926, 1.07], [1.01, 1.343, 3.341], [10.212, 9.143, 6.251], [6.635, 8.165, 9.868], [8.432, 4.493, 3.256]], "Ti": [[5.605, 8.667, 5.799], [3.189, 8.516, 10.37], [3.718, 2.224, 4.648], [9.635, 2.697, 0.874], [0.648, 5.972, 7.628], [8.216, 6.68, 7.383], [2.788, 3.109, 7.898], [1.283, 5.451, 10.281]]}}, "structure_relaxed_by_dft": {"cubic_cell_side_angstrom": 10.465, "positions_angstrom": {"Al": [[1.513, 1.313, 6.28], [10.297, 9.976, 10.389], [3.471, 10.052, 7.175], [10.152, 1.225, 8.276], [4.37, 6.096, 9.38], [9.146, 2.262, 5.205], [8.489, 3.491, 8.025], [7.78, 0.812, 9.693], [8.335, 9.438, 1.663], [0.325, 6.202, 2.892], [2.606, 1.013, 9.688]], "B": [[4.562, 9.212, 2.543], [4.646, 7.057, 3.784], [5.736, 3.894, 7.298], [6.225, 0.008, 8.045], [3.322, 7.087, 6.954], [0.51, 8.003, 1.259], [8.076, 9.72, 4.58], [0.706, 9.046, 3.661], [6.583, 0.963, 4.682]], "O": [[4.173, 6.308, 7.66], [5.406, 1.566, 4.819], [5.39, 6.588, 4.865], [6.887, 7.988, 6.679], [2.823, 4.448, 1.472], [8.412, 3.578, 1.823], [9.368, 5.061, 7.677], [0.957, 2.331, 7.667], [6.669, 9.996, 4.819], [8.816, 9.755, 5.718], [6.501, 0.988, 0.426], [0.241, 2.181, 2.241], [0.789, 10.232, 3.03], [0.656, 8.769, 4.983], [3.849, 6.336, 3.015], [5.109, 10.459, 2.449], [0.708, 7.97, 2.811], [3.883, 3.876, 3.87], [0.658, 6.546, 1.165], [2.009, 6.789, 6.707], [8.466, 9.328, 3.378], [1.535, 5.236, 3.613], [4.851, 8.439, 3.714], [3.148, 1.185, 8.025], [7.799, 1.468, 4.427], [0.398, 6.65, 9.201], [7.052, 8.582, 0.879], [3.791, 8.292, 6.368], [5.109, 7.62, 9.877], [9.692, 8.549, 0.934], [4.793, 4.667, 10.253], [6.821, 4.764, 3.579], [5.286, 10.089, 7.085], [1.371, 8.842, 0.451], [2.892, 2.79, 9.954], [9.039, 2.2, 6.943], [6.786, 1.195, 8.179], [0.488, 10.363, 7.052], [0.868, 0.844, 9.854], [5.692, 4.121, 5.927], [9.157, 3.777, 4.425], [1.796, 4.737, 8.453], [2.951, 9.237, 8.712], [6.639, 9.552, 9.007], [7.557, 7.062, 9.055], [6.868, 4.106, 8.007], [9.194, 10.308, 8.966], [9.128, 5.901, 2.975], [3.855, 0.251, 0.184], [8.972, 0.502, 0.879], [7.671, 5.827, 5.85], [0.214, 4.026, 0.237], [4.531, 3.539, 7.831], [4.63, 2.463, 1.424], [9.789, 7.693, 6.986], [2.857, 6.651, 10.145], [2.644, 2.862, 6.0], [2.874, 0.353, 5.658], [8.894, 2.398, 9.457], [0.349, 1.587, 4.858], [3.792, 8.606, 1.652], [2.573, 1.65, 3.325]], "Si": [[3.889, 3.582, 0.53], [3.0, 4.925, 3.05], [6.397, 5.258, 5.049], [5.067, 0.925, 1.077], [1.004, 1.336, 3.347], [10.203, 9.135, 6.268], [6.635, 8.161, 9.858], [8.4, 4.487, 3.205]], "Ti": [[5.598, 8.637, 5.794], [3.183, 8.518, 10.357], [3.712, 2.203, 4.64], [9.619, 2.674, 0.871], [0.644, 5.962, 7.629], [8.201, 6.671, 7.378], [2.779, 3.123, 7.88], [1.301, 5.423, 10.284]]}}, "run_times": ["melt and quench on the learned potential PET-MAD-S 1.6 (with VASP's single points, to correct its pressure), 6 runs (98 to 101 atoms): 3,127 to 8,414 s each on 4 vCPUs (AMD EPYC, Intel Xeon).", "r²SCAN+rVV10 relaxation in VASP, 6 runs (98 to 101 atoms): 250 to 915 s each on 16 vCPUs (AMD EPYC, Intel Xeon).", "r²SCAN response to a field in VASP, 4 runs (101 atoms): 1,284 to 1,816 s each on 16 vCPUs (AMD EPYC, Intel Xeon).", "r²SCAN+rVV10 force constants in VASP, 4 runs (101 atoms): 662 to 830 s each on 16 vCPUs (AMD EPYC, Intel Xeon).", "r²SCAN+rVV10 elastic constants in VASP, 6 runs (98 to 101 atoms): 729 to 1,459 s each on 16 vCPUs (AMD EPYC, Intel Xeon).", "HSE06 levels in VASP, 4 runs (101 atoms): 111 to 192 s each on 16 vCPUs (AMD EPYC, Intel Xeon).", "r²SCAN optical spectrum in VASP, 4 runs (101 atoms): 389 to 583 s each on 16 vCPUs (AMD EPYC, Intel Xeon).", "r²SCAN response to a field in VASP (again, by damped steps, as the Born charges had missed their sum rule), 2 runs (101 atoms): 2,358 to 2,513 s each on 16 vCPUs (AMD EPYC)."]}